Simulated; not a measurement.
{"formula": "NaBa3NbO6", "space_group": "R-3c", "property": "lattice thermal conductivity", "of": {"temperature_K": 300}, "method": {"name": "the phonons' Boltzmann equation with three-phonon, four-phonon and isotope scattering, and wave-like tunnelling between branches, on forces from r²SCAN", "program": "The DFT code, phono3py 4.13 and FourPhonon 1.3, with our own scripts for the force constants", "known_error": "In our test of r²SCAN near 300 K on 44 crystals that are bonded in three dimensions, it lay typically 13% above single crystals' measured values and 50% above polycrystals', and one in ten was off by a factor of 2."}, "notes": ["The crystal is taken as perfectly ordered, and any mixing of its elements on one kind of site, as in a solid solution, would usually lower the conductivity, and greatly if their masses differ widely.", "The conductivity is a mean over directions, for the perfect lattice as it is at 0 K, whether or not that survives to this temperature.", "The force constants were fitted to the forces in 64 randomly displaced supercells, with Born charges found by perturbation theory with r²SCAN.", "The strongest bonds set the cubic forces' share, which says little of a loosely held atom.", "The carriers' medians are weighted by the heat that each mode carries, and that of the free path needn't be the product of the other two. These medians follow whichever modes still carry the heat, so more scattering can raise them.", "Branches are counted from the lowest at each wavevector.", "The phonons' mesh has 375 wavevectors, and a listed mode's share of the heat is that of all its equivalent wavevectors together. The modes nearest Γ also stand for the longer waves that the mesh misses, so their shares, and those of the lowest frequencies, depend on the mesh.", "Tunnelling between branches is in the conductivity, and is left out of the shares of the heat and of the medians.", "Wavevectors q are in the reciprocal axes of the conventional cell.", "The remaining notes are on the crystal's structure and ground state.", "In a wide-gap oxide of Ti, V, Nb, Ta, Mo or W, the gap in r²SCAN is typically 0 to 15% below the measured edge of absorption, by our tests."], "structure": {"cell": {"a": 10.29, "c": 11.934}, "sites": [["Na", "6a", 0, 0, 0.25], ["Ba", "18e", 0.3525, 0, 0.25], ["Nb", "6b", 0, 0, 0], ["O", "36f", 0.0204, 0.1688, 0.4019]], "relaxed_in": "r²SCAN", "starting_structure": "a calculated one from the Materials Project"}, "values": {"conductivity_W_per_m_K": 3.2, "conductivity_by_axis_W_per_m_K": {"a": 3.0, "b": 3.0, "c": 3.5}, "isotopically_pure_conductivity_W_per_m_K": 3.2, "conductivity_in_100_nm_grains_W_per_m_K": 2.2, "conductivity_by_axis_within_one_100_nm_grain_W_per_m_K": {"a": 2.1, "b": 2.1, "c": 2.4}, "frequency_below_which_heat_is_carried_in_100_nm_grains_cm-1": {"50%": 54, "90%": 187}, "percent_of_heat_by_the_lowest_three_branches_in_100_nm_grains": 65, "lattice_thermal_diffusivity_mm2_per_s": 1.5, "isochoric_heat_capacity_MJ_per_m3_K": 2.14, "heat_carriers": {"median_free_path_nm": 40, "median_speed_km_per_s": 2.5, "median_lifetime_ps": 16, "percent_of_heat_capacity_that_carries_half_the_heat": 0.59}, "frequency_below_which_heat_is_carried_cm-1": {"50%": 44, "90%": 137}, "percent_of_heat_by_frequency_cm-1": {"0 to 50": 60, "50 to 100": 22, "100 to 150": 9, "150 to 200": 3, "200 to 250": 1, "250 to 300": 1, "over 300": 4}, "percent_of_heat_by_branch": {"1": 22, "2": 28, "3": 27, "4": 1, "5": 1, "6": 1, "7 to 66": 21}, "modes_that_carry_the_most_heat": [{"branch": 3, "at": "q = (1/5, 0, 0)", "equivalent_wavevectors": 6, "frequency_cm-1": 39, "speed_km_per_s": 5.1, "lifetime_ps": 24, "percent_of_heat": 7.9}, {"branch": 3, "at": "q = (0, 0, 1/5)", "equivalent_wavevectors": 2, "frequency_cm-1": 29, "speed_km_per_s": 4.9, "lifetime_ps": 78, "percent_of_heat": 5.9}, {"branch": 3, "at": "q = (1/5, 0, 1/5)", "equivalent_wavevectors": 6, "frequency_cm-1": 45, "speed_km_per_s": 4.5, "lifetime_ps": 21, "percent_of_heat": 4.4}, {"branch": 2, "at": "q = (1/5, 0, 0)", "equivalent_wavevectors": 6, "frequency_cm-1": 20, "speed_km_per_s": 2.7, "lifetime_ps": 45, "percent_of_heat": 4.2}, {"branch": 2, "at": "q = (1/5, 0, 1/5)", "equivalent_wavevectors": 6, "frequency_cm-1": 28, "speed_km_per_s": 2.9, "lifetime_ps": 44, "percent_of_heat": 3.6}, {"branch": 2, "at": "q = (0, 1/5, 1/5)", "equivalent_wavevectors": 6, "frequency_cm-1": 27, "speed_km_per_s": 2.8, "lifetime_ps": 46, "percent_of_heat": 3.6}, {"branch": 3, "at": "q = (0, 1/5, 1/5)", "equivalent_wavevectors": 6, "frequency_cm-1": 47, "speed_km_per_s": 4.7, "lifetime_ps": 17, "percent_of_heat": 3.6}, {"branch": 1, "at": "q = (1/5, 0, 0)", "equivalent_wavevectors": 6, "frequency_cm-1": 19, "speed_km_per_s": 2.5, "lifetime_ps": 29, "percent_of_heat": 2.2}], "heat_capacity_weighted_anharmonic_linewidth_percent_of_frequency": 2.9, "cubic_forces_at_classical_thermal_displacements_percent_of_harmonic": 18, "four_phonon_percent_of_heat_carrying_phonons_scattering": 6, "tunnelling_percent_of_conductivity": 10}, "ground_state": {"method": "r²SCAN", "program": "dft", "energy_above_hull_meV_per_atom": 0, "magnetic_order": "none"}, "notes_on_the_results": {"notes": ["The conductivity would be 6% higher without four-phonon scattering, and unchanged in the relaxation-time approximation.", "Our own correction for the longest sound waves, which phono3py's mesh samples poorly, gives 14% of the conductivity.", "The grains' walls are taken to scatter every phonon. The conductivity in grains includes 0.33 W/(m K) of tunnelling, which was calculated again with the walls' scattering added to the modes' widths. The values by axis within one grain include tunnelling.", "Tunnelling isn't calculated again for the mean values without four-phonon scattering and with one isotope of each element, but is held at 0.33 W/(m K).", "By the fitted force constants, the lowest optical mode at Γ is 75 cm⁻¹, moving the atoms mostly perpendicular to c, with 95% of its kinetic energy on Ba; and the lowest mode of the waves that double the cell, at q = (1/2, 0, 1/2), is 59 cm⁻¹, with 81% of its kinetic energy on Ba. A mode can be low because its atoms are heavy, so these shares needn't show which atom is held most loosely.", "A separate calculation of its harmonic spectrum, by frozen waves, found no imaginary mode at its own wavevectors."]}, "run_times": {"this_property": ["Drawing of randomly displaced supercells: 2 s on 4 vCPUs (AMD EPYC).", "r²SCAN single point, 68 runs: from 8 s (66 atoms, 4 k-points) to 42 s (110 atoms, 2×2×2 k-mesh) on 16 vCPUs (AMD EPYC), summing to 18 min.", "r²SCAN DFPT permittivity and Born charges with their ground state (22 atoms, 32 k-points, further k-points of its own for the field's response): 15 s on 16 vCPUs (AMD EPYC).", "phono3py and FourPhonon, phonon Boltzmann transport with three-phonon scattering and randomly sampled four-phonon processes, after a fit of force constants to given forces (22 atoms, 375 three-phonon q-points): 5.2 min on 16 vCPUs (Intel Xeon).", "Together these used 6.2 vCPU-hours."]}}